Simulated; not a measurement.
{"formula": "Ba2CaRuO6", "space_group": "Fm-3m", "property": "band gap", "method": {"name": "HSE06, without phonons or spin–orbit coupling", "program": "The DFT code, with its own PAW data", "known_error": "In our one test on a magnet of a 4d or 5d metal HSE06's gap was about 2 eV wider than the measured one, and in 44 magnetic insulators of 3d metals it missed by 0.7 eV on average."}, "notes": ["The remaining notes are on the crystal's structure and ground state.", "Without a U, r²SCAN can turn an insulating oxide or halide with moments into a metal.", "r²SCAN can give a metal moments that are too large, or that the real one lacks, and can choose the wrong order."], "caution": "Some of these results are doubtful; see the notes after them.", "values": {"band_gap_eV": 0.96, "gap_type": null, "least_direct_gap_eV": null}, "structure": {"cell": {"a": 8.343}, "sites": [["Ba", "8c", 0.25, 0.25, 0.25], ["Ca", "4a", 0, 0, 0], ["Ru", "4b", 0.5, 0.5, 0.5], ["O", "24e", 0.2707, 0, 0]], "relaxed_in": "r²SCAN", "starting_structure": "a calculated one from the Open Quantum Materials Database"}, "ground_state": {"method": "r²SCAN", "program": "dft", "energy_above_hull_meV_per_atom": 0, "band_gap_eV": 0.0, "magnetic_order": "ferromagnetic"}, "notes_on_the_results": {"notes": ["By itself the majority spin has a gap of 0.96 eV, and the minority spin one of 1.79.", "The band edges were sought over the whole zone, but the least direct gap wasn't.", "HSE06's state is the lowest that the DFT code found in a search among other orbitals, spin states and valences, in the ground state's cell and magnetic order.", "It lies 20 meV per atom below the state that HSE06 reaches without a search, which has no gap.", "Its electrons have less symmetry than the structure, which wasn't relaxed in that state.", "A distortion would probably widen the gap.", "The search can miss a lower state, and doesn't try orders of the charges or orbitals that need a larger cell.", "The gap is from a k-mesh of 125 points, and changes by under 1% on one of 343.", "HSE06 can hold up moments and open a false gap in a compound of a 4d or 5d metal that is really a metal, as many ruthenates and molybdates are.", "The structure was relaxed as a metal's, since r²SCAN leaves it no gap.", "The remaining notes are on the crystal's structure and ground state.", "The crystal's relaxation began in space group I4/m with 10 atoms in the primitive cell, and ended within 0.03 Å of the higher symmetry of space group Fm-3m.", "The Ru ions lie on a symmetry axis and, by a rough count from the net moment, may have their d level partly filled. Uniform strains that split it led to no clearly lower state, but no run started from a Jahn–Teller distortion that alternates from ion to ion. So r²SCAN could have missed a gap that needs such a distortion, or an order of the orbitals or charges.", "The ground state leaves out spin–orbit coupling, which is strong on Ru, and can change or remove the moments, and with them the order and any gap."]}, "run_times": {"this_property": ["HSE06 single point (10 atoms, 5×5×5 k-mesh, spin-polarised): 56 s on 16 vCPUs (Intel Xeon).", "HSE06 search for a lower state of the electrons (10 atoms, 5×5×5 k-mesh, spin-polarised): 16 min on 16 vCPUs (Intel Xeon).", "HSE06 single point with a search for the band edges (10 atoms, 5×5×5 k-mesh, spin-polarised): 56 s on 16 vCPUs (Intel Xeon).", "HSE06 single point with a search for the band edges, on a denser k-mesh (10 atoms, 7×7×7 k-mesh, spin-polarised): 2.5 min on 16 vCPUs (Intel Xeon).", "Together these used 5.5 vCPU-hours."]}}